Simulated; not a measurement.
{"formula": "LaAu11Al", "space_group": "C2/m", "property": "optical response and colour of a metal", "method": {"name": "r²SCAN", "program": "dft", "known_error": "In our tests on 21 metals, its reflectance near 633 nm missed the measured one by 4 percentage points in the median, but by 19 to 28 in copper, TiN and AuAl₂, and in an earlier test by 38 in VN."}, "notes": ["The spectrum is that of independent particles, without local fields or spin–orbit coupling. The free electrons' damping isn't calculated, but taken as 0.1 eV. The transitions between bands are smeared by 0.1 eV, and their lifetimes, which would smooth peaks and dips, are left out.", "A reflectance is a flat surface's at normal incidence, and the colour is that of its mirror reflection in daylight. They and ε are means over polarisations. The film is free-standing and has that mean ε, and the sunlight is AM1.5G. The sphere is far smaller than the wavelength, and a value for a range is a mean over photon energy.", "r²SCAN puts the filled d bands of Au too high, so any transitions from them begin too low, in a true metal by some tenths of an eV. r²SCAN misplaces the f levels of La, so the transitions from or to them are unreliable.", "The lowest plasmon is taken as the first energy at which ε₁ rises through zero with an ε₂ under 2, or under 5 if that zero is sharp."], "structure": {"cell": {"a": 5.521, "b": 13.15, "c": 7.214, "beta": 109.44}, "sites": [["La", "2a", 0, 0, 0], ["Au", "2c", 0, 0, 0.5], ["Au", "4e", 0.25, 0.25, 0], ["Au", "8j", 0.0836, 0.3942, 0.2216], ["Au", "8j", 0.1664, 0.1717, 0.3495], ["Al", "2d", 0, 0.5, 0.5]], "relaxed_in": "r²SCAN", "starting_structure": "a calculated one from the Alexandria database"}, "values": {"unscreened_plasma_energy_of_free_electrons_eV": 4.41, "least_unscreened_plasma_energy_over_polarisations_eV": 3.71, "polarisation_of_plasmon_and_onset": "in the direction in which the crystal conducts best", "lowest_plasmon_eV": null, "interband_onset_eV": null, "reflectance_percent": {"450 nm": 49, "550 nm": 65, "633 nm": 68, "650 nm": 68}, "permittivity_at_633_nm": {"ε1": -12, "ε2": 16}, "interband_ε2": {"0.5 eV": 105, "0.75 eV": 64, "1 eV": 47, "1.25 eV": 39, "1.5 eV": 25, "2 eV": 16, "3 eV": 9.4, "5 eV": 5.5}, "plasmonic_quality_−ε1/ε2_at_633_nm": 0.7, "colour_CIELAB": {"L*": 84, "a*": -1, "b*": 13, "C*": 13}, "sunlight_absorbed_by_an_opaque_piece_percent": 32, "daylight_through_a_10_nm_film_percent": 31, "width_of_hyperbolic_range_eV": 0.0, "absorption_of_a_small_sphere_in_water_um2_per_um3": {"400 to 700 nm": 23, "700 to 1350 nm": 3.6}, "mean_interband_ε2_from_800_to_2500_nm": 52}, "ground_state": {"method": "r²SCAN", "program": "dft", "energy_above_hull_meV_per_atom": 15, "magnetic_order": "none"}, "notes_on_the_results": {"notes": ["The free electrons' plasma energy is 4.41 eV (5.0 at 14° from c, 4.5 along b and 3.7 at 33° from a). The plasmon is given for light polarised in the direction in which the crystal conducts best. That polarisation's ε₁ first rises through zero at 6.45 eV, but with an ε₂ of 3.6 that is too damped to count as a plasmon. With such a loss a zero counts only if its width is under a fifth of its energy, and this one's width is more than that energy. That polarisation has no plasmon up to 22 eV.", "For light polarised in the direction in which the crystal conducts best, the ε₂ of the transitions between bands is already over 1 at 0.3 eV, the lowest energy that is looked at, so no onset is given.", "At 633 nm, depending on the polarisation, the reflectance runs from 66 to 69%, a contrast of 4 points by the unrounded values.", "The absorption of a small sphere of it in water has no strong, clear peak between 0.5 and 5 eV, but rises to 87 μm² per μm³ by 5 eV. The sphere's plasmon needs ε₁ near −3.5 and a small ε₂.", "From 0.70 eV to 1.14 eV, ε₁ is negative for one polarisation and positive for another, and that is the widest of several such stretches. But to count as hyperbolic it has to be larger in size than ε₂ in both, and no such range is 0.05 eV wide. Within that stretch it comes nearest at 0.92 eV, where ε is −42 + 47i at 14° from c and 4.0 + 53i at 34° from a."]}, "run_times": {"this_property": ["r²SCAN single point with independent-particle optics (13 atoms, 240 k-points, 197 bands, k·p interpolation between the k-points): 1.7 min on 16 vCPUs (AMD EPYC)."]}}